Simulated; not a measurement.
{"formula": "Hf2AuZn", "space_group": "P4/mmm", "property": "magnetic ground state among collinear orders", "method": {"name": "r²SCAN", "program": "dft", "known_error": "On metals with no moment on V to Ni or in an f shell in our tests, it told rightly whether a magnet has a net moment or is an antiferromagnet in 4 of 7, gave moments to 7 of 18 that have no magnetic order, and made weak magnets' moments several times too large. Its competing phases and elements may have used any of our builds. Put on one zero, their energies agreed within 0.13 meV per atom in nine of ten, but about one magnetic run in fifty ended in another state."}, "notes": ["The moments are spins alone, and a site's is that within a sphere whose radius is about 0.4 of its atom's shortest bond.", "The values with spin–orbit coupling rest on a further run, with no atom moved and the spins started along c. All the others leave it out.", "The polarisation is averaged over about 0.1 eV."], "caution": "Some of these results are doubtful; see the notes after them.", "structure": {"cell": {"a": 4.329, "c": 3.962}, "sites": [["Hf", "2e", 0, 0.5, 0.5], ["Au", "1a", 0, 0, 0], ["Zn", "1c", 0.5, 0.5, 0]], "relaxed_in": "r²SCAN", "starting_structure": "a calculated one from the Alexandria database"}, "values": {"magnetic_order": "ferromagnetic", "kind_of_order_is_decided_in_this_method": false, "net_moment_μB_per_formula_unit": 1.21, "magnetisation_T": 0.19, "site_moments_μB": {"Hf": 0.36, "Au": 0.05}, "spin_polarisation_at_fermi_level_percent": 8, "with_spin_orbit": {"sizes_of_spin_moments_μB": {"Hf": 0.35}, "net_spin_moment_μB_per_formula_unit": 1.17}, "without_it_on_the_same_k_points": {"sizes_of_spin_moments_μB": {"Hf": 0.36}, "net_spin_moment_μB_per_formula_unit": 1.2}, "list_of_orders": [{"order": "parallel spins", "energy_meV_per_magnetic_atom": 0}, {"order": "spins opposed in all of the Hf–Hf pairs at 3.96 Å", "energy_meV_per_magnetic_atom": 1.4}, {"order": "no moments", "energy_meV_per_magnetic_atom": 15.8}]}, "ground_state": {"method": "r²SCAN", "program": "dft", "energy_above_hull_meV_per_atom": 103}, "notes_on_the_results": {"notes": ["By their coarse meshes of k-points, the list's energies can be several meV off.", "The magnetic order is undecided, since the lowest states are too close to rank with confidence. One of them has opposed spins and no net moment, and the values are for another. DFT often gives a metal weak moments that the real one lacks, so this one's may not be real.", "This is the lowest state found from eight collinear starts. The list's distances and energies, per Hf, are from rougher runs with fewer k-points, on the structure relaxed from parallel spins. With the full k-points, and relaxed only where that promised a gain, the best other state lies 2.7 meV per Hf higher."]}}